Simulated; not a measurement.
{"formula": "MnPd4Al", "space_group": "C2/m", "property": "magnetic ground state among collinear orders", "method": {"name": "r²SCAN", "program": "dft", "known_error": "On metals of V to Ni other than oxides and halides in our tests, it told rightly whether a magnet has a net moment or is an antiferromagnet in 82 of 96, made strong magnets' net moments 14% too large on average, and gave moments to 13 of 22 that have no magnetic order. Its competing phases and elements may have used any of our builds. Put on one zero, their energies agreed within 0.13 meV per atom in nine of ten, but about one magnetic run in fifty ended in another state."}, "notes": ["The moments are spins alone, and a site's is that within a sphere whose radius is about 0.4 of its atom's shortest bond.", "Plain r²SCAN's moments in the antiferromagnetic metals that we tested were about right where the measured ones are large, but 1 to 2 μB too high where those are about 2 μB or less. Plain r²SCAN also gives moments, small or large, to many metals that have no magnetic order."], "caution": "Some of these results are doubtful; see the notes after them.", "values": {"magnetic_order": "antiferromagnetic", "kind_of_order_is_decided_in_this_method": true, "net_moment_μB_per_formula_unit": 0.0, "site_moments_μB": {"Mn": [4.06, -4.06]}, "list_of_orders": [{"order": "the ground state's order (spins opposed in all of the Mn–Mn pairs at 2.95 Å, half at 5.45 Å and half at 5.91 Å)", "energy_meV_per_magnetic_atom": -55}, {"order": "spins opposed in all of the Mn–Mn pairs at 2.95 Å, half at 5.45 Å and none at 5.91 Å", "energy_meV_per_magnetic_atom": -37}, {"order": "spins opposed in half of the Mn–Mn pairs at 2.95 Å, 1/4 at 5.45 Å and half at 5.91 Å", "energy_meV_per_magnetic_atom": -28}, {"order": "spins opposed in half of the Mn–Mn pairs at 2.95 Å, 3/4 at 5.45 Å and all at 5.91 Å", "energy_meV_per_magnetic_atom": -21}, {"order": "parallel spins", "energy_meV_per_magnetic_atom": 0}]}, "structure": {"cell": {"a": 10.65, "b": 2.905, "c": 5.889, "beta": 105.91}, "sites": [["Mn", "2a", 0, 0, 0], ["Pd", "4i", 0.3439, 0, 0.1798], ["Pd", "4i", 0.3476, 0, 0.6654], ["Al", "2c", 0, 0, 0.5]], "relaxed_in": "r²SCAN", "starting_structure": "a calculated one from the Alexandria database"}, "ground_state": {"method": "r²SCAN", "program": "dft", "energy_above_hull_meV_per_atom": 31}, "notes_on_the_results": {"notes": ["By their coarse meshes of k-points, the list's energies can be several meV off.", "Spins are opposed in all of the Mn–Mn pairs at 2.91 Å. The spins form alternating (1 1 −1) layers, 2.6 Å apart.", "This is the lowest state found from eight collinear starts. The list's distances and energies, per Mn, are from rougher runs with fewer k-points, on the structure relaxed from parallel spins. With the two compared states relaxed and with the full k-points, this state lies 59 meV per Mn below parallel spins. The list leaves out further states, from −4.9 up.", "In its magnetic order, a distortion strains the crystal by up to 0.2%, which is averaged out in the structure that is given."]}}